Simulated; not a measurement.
{"formula": "Cu2MnSnSe3S", "space_group": "Cm", "property": "orbital make-up of the electronic states", "method": {"name": "r²SCAN, with Löwdin's projections of the states", "program": "our DFT code", "known_error": "In our tests on 61 crystals, our DFT code and VASP agreed within 0.05 eV on a centre and 1 point on a share nine times in ten, but another choice of orbitals often changes a share by 10 to 60% of itself, and typically moves a centre by 0.1 eV, or by 0.3 for an early metal's d and 0.7 for a metal's p."}, "notes": ["Our DFT code projects the states on free atoms' orbitals, made orthogonal by Löwdin's method, and our own script averages over energy, so counts and shares are approximate.", "A shell's centre is the mean energy of the middle 80% of its filled states, over all its element's atoms, and its marks are the means around their 10% and 90% points. Its count includes its share of the bonds, so a formally empty shell has one too.", "The shares of the highest filled and the lowest empty state are means over any states that are degenerate with them. Those within 0.3 eV can differ, since a flatter band nearby can outweigh that state.", "The rest of the states lies in shells that aren't named, such as most elements' outer s, or in no orbital, as between the atoms. Most metals' empty p shells aren't projected on, so their neighbours' counts and shares take in part of that weight.", "These states are calculated without spin–orbit coupling, which would split Se 4p and Sn 5p.", "The remaining notes are on the crystal's structure and ground state.", "r²SCAN can choose the wrong magnetic order, or give one to a crystal that really has none."], "caution": "The crystal's structure or ground state is in some doubt; see the notes after the results.", "structure": {"cell": {"a": 8.043, "b": 8.057, "c": 6.906, "beta": 125.44}, "sites": [["Cu", "4b", 0, 0.2359, 0], ["Mn", "2a", 0.4776, 0, 0.4737], ["Sn", "2a", 0.9967, 0, 0.4867], ["Se", "2a", 0.604, 0, 0.211], ["Se", "4b", 0.1295, 0.2557, 0.7594], ["S", "2a", 0.1092, 0, 0.2205]], "relaxed_in": "r²SCAN", "starting_structure": "a calculated one from the Open Quantum Materials Database"}, "values": {"filled_shells": {"Cu 3d": {"electrons_per_atom": 9.8, "centre_eV": -1.86, "lower_mark_eV": -3.7, "upper_mark_eV": -0.8}, "Mn 3d": {"electrons_per_atom": 5.3, "centre_eV": -3.33, "lower_mark_eV": -4.7, "upper_mark_eV": -1.7}, "Sn 5s": {"electrons_per_atom": 1.3, "centre_eV": -8.63, "lower_mark_eV": -14.4, "upper_mark_eV": -4.4}, "Sn 5p": {"electrons_per_atom": 2.0, "centre_eV": null, "lower_mark_eV": null, "upper_mark_eV": -1.8}, "Se 4p": {"electrons_per_atom": 4.8, "centre_eV": -3.62, "lower_mark_eV": -5.7, "upper_mark_eV": -0.9}, "S 3p": {"electrons_per_atom": 4.8, "centre_eV": -4.21, "lower_mark_eV": -6.0, "upper_mark_eV": -1.1}}, "shares_within_0.3_eV_of_the_valence_band_top_percent": {"Cu 3d": 42, "Se 4p": 37, "S 3p": 9, "Mn 3d": 7, "Sn 5p": 1, "the rest": 3}, "shares_within_0.3_eV_of_the_conduction_band_bottom_percent": {"Se 4p": 29, "Sn 5s": 19, "Mn 3d": 12, "S 3p": 7, "Cu 3d": 7, "the rest": 25}, "shares_of_the_highest_filled_state_percent": {"Se 4p": 40, "Cu 3d": 38, "S 3p": 9, "Mn 3d": 9, "Sn 5p": 1, "the rest": 3}, "shares_of_the_lowest_empty_state_percent": {"Se 4p": 24, "Sn 5s": 21, "Mn 3d": 7, "S 3p": 5, "Cu 3d": 4, "the rest": 38}}, "ground_state": {"method": "r²SCAN", "program": "our DFT code", "energy_above_hull_meV_per_atom": 30, "magnetic_order": "antiferromagnetic"}, "notes_on_the_results": {"notes": ["Part of Sn 5p lies far down, among the s bands, which pull its lower mark down to −13.8 eV, and can pull its centre too, which comes out at −5.92 eV, so neither is given as a value.", "Energies are from the valence-band top, and states are counted down to −12 eV, or −17 for Sn 5s, Sn 5p, Se 4p and S 3p. A shell may have gaps between its marks, so its centre is a mean and needn't be a level. Weight in a distant band can pull a mark far out, and the centre too.", "The remaining notes are on the crystal's structure and ground state.", "Calculated moments can open a gap as narrow as this crystal's in one that is really a metal, as r²SCAN's do in TaSe₂, though a real gap may also be wider."]}, "run_times": {"this_property": ["Our DFT code, r²SCAN single point with density of states (16 atoms, 90 k-points, 594-point k-mesh for the density of states, spin-polarised): 6.8 min on 16 vCPUs (AMD EPYC)."]}}